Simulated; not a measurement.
{"formula": "CdBe4Te5", "space_group": "I-4m2", "property": "spin–orbit splittings at the band edges", "method": {"name": "r²SCAN with spin–orbit coupling", "program": "dft", "known_error": "In our tests on 11 semiconductors with no atom heavier than tellurium, r²SCAN's split-off energies were typically 5% under the measured ones (in Carrier and Wei, arXiv:cond-mat/0403409), while its gaps are usually too narrow, and its spin splittings have had only one test against measurement (Sakano et al., arXiv:1205.3005)."}, "notes": ["The bands, and so the gap, were made self-consistent with spin–orbit coupling, with no atom moved.", "The remaining notes are on the crystal's structure and ground state.", "The gap in r²SCAN+rVV10 is typically 20 to 30% too narrow, by our tests.", "With spin–orbit coupling a gap in r²SCAN+rVV10 is usually too narrow, so it needn't be nearer the real one than the gap without."], "caution": "Some of these results are doubtful; see the notes after them.", "structure": {"cell": {"a": 4.074, "c": 29.603}, "sites": [["Cd", "2a", 0, 0, 0], ["Be", "4e", 0, 0, 0.2032], ["Be", "4e", 0, 0, 0.3905], ["Te", "2c", 0, 0.5, 0.25], ["Te", "4f", 0, 0.5, 0.0637], ["Te", "4f", 0, 0.5, 0.6565]], "relaxed_in": "r²SCAN+rVV10", "starting_structure": "a calculated one, made by putting other elements into a structure from the Materials Project or the Crystallography Open Database and relaxing it with the learned potential PET-OMat"}, "values": {"r²SCAN_gap_without_the_coupling_eV": 2.15, "r²SCAN_gap_with_the_coupling_eV": 1.9, "valence_top_at": "Γ", "conduction_bottom_at": "Γ", "valence_spin_splitting_meV": 1, "valence_spin_splitting_coefficient_α_eV_Å": 0.12, "conduction_spin_splitting_meV": 0, "conduction_spin_splitting_coefficient_α_eV_Å": "under 0.05"}, "ground_state": {"method": "r²SCAN+rVV10", "program": "dft", "energy_above_hull_meV_per_atom": 35, "magnetic_order": "none"}, "notes_on_the_results": {"notes": ["Without the coupling, the valence edge at Γ has three levels within 332 meV. With it, the second pair of levels there lies 148 meV lower than the first, and the third 832 meV lower. The closest fit to one threefold level has a split-off energy of 698 meV. That doesn't count as a value, since levels so far apart may be unrelated, and fit by chance.", "Without the coupling, the conduction edge isn't a threefold level that lies clear of the other bands, so it gets no split-off energy.", "Spins at the valence edge: the band's two branches lie within 1 meV of each other. Near Γ they part by 2αk, with a linear coefficient α of 0.12 eV Å across [0 0 1] and next to nothing along it. The two branches carry next to no spin.", "Spins at the conduction edge: the band's two branches lie within 1 meV of each other. Near Γ they have no splitting that is linear in k, or one with a coefficient under 0.05 eV Å."]}, "run_times": {"this_property": ["r²SCAN single point, 2 runs (10 atoms): 4 s (49 k-points) and 8 s (243 k-points) on 4 vCPUs (AMD EPYC).", "r²SCAN single point with band energies, 2 runs (10 atoms, 49 k-points): 6 s (bands at 9 k-points) and 10 s (bands at 33 k-points) on 4 vCPUs (AMD EPYC).", "r²SCAN+SOC single point with band energies (10 atoms, 49 k-points, with a search for the band edges): 84 s on 16 vCPUs (AMD EPYC).", "Together these used 24 vCPU-minutes."]}}